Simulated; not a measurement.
{"formula": "YB6", "space_group": "Pm-3m", "property": "relaxed structure and ground state", "method": {"name": "PBE0", "program": "dft", "in_general": "The crystal is relaxed with density functional theory in a plane-wave PAW code, using PBE0, a hybrid functional with a quarter of exact exchange, with spin. DFT starts from a learned potential's guess (PET-MAD or PET-OMat) where that lies near the starting structure, and from the starting structure too where the guess goes far. A few collinear magnetic orders are tried wherever a moment survives, and the relaxation keeps the starting symmetry unless such an order lowers it. All this is at 0 K, for perfectly ordered crystals, without zero-point energy, spin–orbit coupling, a Hubbard U or long-range dispersion forces. Here r²SCAN relaxes each crystal first and searches its magnetic orders. PBE0 then relaxes it again on a coarser k-mesh, and its energy is corrected to the usual mesh by the change that r²SCAN shows between the two. In HSE06, where we tested it, that leaves an error of about 2 meV per atom in an insulator, and up to 20 in a metal. Where both functionals give a crystal no moments and a gap of over 0.15 eV, and r²SCAN shows that the coarser mesh displaces its structure, that is corrected in the same way."}, "notes": ["PBE0 began from r²SCAN's result, and ran on a coarser k-mesh. Its energy is corrected to the usual mesh by the change that r²SCAN shows between the two, which in a metal leaves it uncertain by 5 to 20 meV per atom."], "structure": {"cell": {"a": 4.08}, "sites": [["Y", "1a", 0, 0, 0], ["B", "6f", 0.1995, 0.5, 0.5]], "relaxed_in": "PBE0", "starting_structure": "a calculated one from the Materials Project", "before_relaxation": {"space_group": "Pm-3m", "cell": {"a": 4.09}, "sites": [["Y", "1a", 0, 0, 0], ["B", "6f", 0.1989, 0.5, 0.5]]}}, "values": {"volume_Å3_per_atom": 9.7, "density_g_per_cm3": 3.76, "formation_energy_eV_per_atom": -0.424, "band_gap_eV": 0.0, "magnetic_order": "none"}, "notes_on_the_results": {"notes": ["Relaxed YB₆: space group Pm-3m, 7 atoms in the primitive cell, 9.70 Å³ per atom, 3.76 g/cm³", "Neighbours: Y has 24 B at 3.00 Å. B has 5 B (1 at 1.63 and 4 at 1.73 Å) and 4 Y at 3.00 Å.", "Formation energy: −0.424 eV per atom, from hcp Y (space group P6_3/mmc, ferromagnetic in the lowest state that our search found in PBE0, unlike the real metal) and α-rhombohedral B (space group R-3m).", "Magnetism: no moments.", "r²SCAN had relaxed the crystal to 9.77 Å³ per atom.", "Band gap (PBE0): none, so it is a metal."]}, "run_times": {"this_calculation": ["r²SCAN single point, 6 runs (7 atoms): from 3 s (500 k-points, light settings) to 4 s (1,372 k-points) on 4 vCPUs (AMD EPYC), summing to 22 s.", "r²SCAN relaxation (7 atoms, 9×9×9 k-mesh, 6 steps): 5 s on 4 vCPUs (AMD EPYC).", "PBE0 relaxation (7 atoms, 256 k-points, 5 steps): 46 s on 16 vCPUs (AMD EPYC).", "Together these used 14 vCPU-minutes."]}}